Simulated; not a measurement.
{"formula": "Ba3Ge2Sb2", "space_group": "Immm", "property": "electric field gradients and quadrupole couplings", "method": {"name": "r²SCAN+rVV10", "program": "dft", "known_error": "In our tests on 74 crystals, 83 quadrupole couplings of various elements lay typically 10% from the measured ones, and within 25% four times in five, though small ones can be far off."}, "notes": ["The gradients are for atoms at rest. Vzz is the tensor's principal value of largest size. A coupling is the size of eQVzz/h, for the isotope's tabulated quadrupole moment Q (Stone, IAEA, INDC(NDS)-0833, 2021). A site's number counts its element's sites in the structure's order.", "Spin–orbit coupling is left out, which can move the gradients at and beside Sb. In our tests it moved some heavy elements' by next to nothing, and Bi's in Bi₂Se₃ by over half."], "caution": "Some of these results are doubtful; see the notes after them.", "values": {"sites": {"Ba1": {"Vzz_1e21_V_per_m2": 1.51, "asymmetry": 0.65, "isotope": "137Ba", "quadrupole_coupling_size_MHz": 8.64, "highest_NQR_line_MHz": 4.62}, "Ba2": {"Vzz_1e21_V_per_m2": -2.12, "asymmetry": 0.61, "isotope": "137Ba", "quadrupole_coupling_size_MHz": 12.1, "highest_NQR_line_MHz": 6.42}, "Ge": {"Vzz_1e21_V_per_m2": -15.7, "asymmetry": 0.71, "isotope": "73Ge", "quadrupole_coupling_size_MHz": 74.2, "highest_NQR_line_MHz": 11.8}, "Sb": {"Vzz_1e21_V_per_m2": 22.1, "asymmetry": 0.62, "Vzz_axis": "along a", "isotope": "121Sb", "quadrupole_coupling_size_MHz": 290, "highest_NQR_line_MHz": 81.7}}}, "structure": {"cell": {"a": 4.952, "b": 4.984, "c": 19.835}, "sites": [["Ba", "2a", 0, 0, 0], ["Ba", "4j", 0.5, 0, 0.1793], ["Ge", "4i", 0, 0, 0.4339], ["Sb", "4j", 0.5, 0, 0.3614]], "relaxed_in": "r²SCAN+rVV10", "starting_structure": "a calculated one from the Alexandria database"}, "ground_state": {"method": "r²SCAN+rVV10", "program": "dft", "energy_above_hull_meV_per_atom": 137, "magnetic_order": "none"}, "notes_on_the_results": {"notes": ["By Löwdin's projections, Sb's p orbital along the axis of Vzz holds 1.01 electrons, and the two across it 1.30 each on average. These counts move charge from anions to cations, so they compare only between sites with like neighbours, and to about 0.03 electron. In our tests such counts followed large changes of a gradient, but not always those of about 10%.", "At Ba1, Ba2 and Ge, a coarser mesh of k-points may change the gradient by up to a quarter, or by 0.04 × 10²¹ V/m² where it is small."]}, "run_times": {"this_property": ["r²SCAN+rVV10 single point with electric field gradients, 2 runs (7 atoms): 15 s (800 k-points) and 29 s (1,728 k-points) on 16 vCPUs (Intel Xeon).", "r²SCAN+rVV10 single point (7 atoms, 392 k-points): 44 s on 4 vCPUs (Intel Xeon).", "Together these used 15 vCPU-minutes."]}}